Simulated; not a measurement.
{"material": "amorphous SiO₂/largely crystalline HfO₂ with an oxide layer of 75% Ac and 25% Pb", "family": "dipole layers between amorphous silica and largely crystalline hafnia", "design": {"dopant": "Pb", "codopant": "Ac", "share": 75}, "added_cations_1e14_per_cm2": {"Ac": 5.44, "Pb": 1.81}, "method": "Learned potentials made this structure. NEP89 quenched the two films, and PET-MAD relaxed them, and then, with every mass set to 25 u, melted the middle of the stack at 5000 K, held it at 3200 K for 4.5 ps, cooled it to 1400 K in 9 ps and then to 100 K, and relaxed it. r²SCAN at 500 eV (PAW, Γ point, dipole correction) then relaxed it for up to 12 steps, towards 0.12 eV/Å. Atoms tagged 0 stayed where the potentials put them, and those tagged 2 moved as one body. The undoped stacks' and crystalline oxides' values were calculated beforehand in the DFT code, with the same PAW files. A threshold shift is the vacuum step of a blank, which is the same stack with a layer of HfO₂, less this stack's.", "check_against_measurements": "This method missed its check: for six elements, differences between mean shifts were 0.32 V off, where 0.25 was allowed and predicting no change gives 0.44. That supports a large change's direction, and not its size. The other quantities are unchecked. No measured shift was compared for Ac. No measured shift was compared for Pb.", "limits": "There is no silicon channel, gate metal or fixed charge, and the layer was put at the interface by hand. The potentials have no explicit long-range electrostatics. PET-MAD's energies favour large dipoles more than r²SCAN's do, so it probably exaggerates differences between layers. The slab's free faces can set its gap. The melt's height is fixed by an assumed volume for each oxide, which the added thickness mostly repeats.", "note": "This is one small glass. Its step scatters from glass to glass by 0.6 to 1.2 V, depending on the layer, so only the mean of many is a prediction. A state's shares are as the DFT code divides it among the atoms, and another division would give other shares.", "zero_of_the_shifts": "The blank only adds HfO₂ to HfO₂, which should shift nothing, yet its vacuum step lies 0.26 ± 0.05 V from that of the stack with no layer, for an unknown cause. So the zero of these shifts is unsure by about that much, and those from the blank were mostly more negative than the measured ones.", "threshold_shift_of_all_cells_V": {"mean": -0.815, "standard_error": 0.072, "cells": 127, "mean_from_the_stack_with_no_layer": -0.549}, "r2SCAN": {"vacuum_step_hafnia_less_silica_eV": -0.879, "slab_gap_eV": 3.103, "highest_filled_state_shares": {"O": 0.95, "Si": 0.02, "Hf": 0.01, "Ac": 0.02, "Pb": 0.0}, "lowest_empty_state_shares": {"O": 0.4, "Si": 0.02, "Hf": 0.01, "Ac": 0.06, "Pb": 0.51}, "threshold_shift_V": -0.714, "largest_force_left_eV_per_angstrom": 0.097, "dopants": {"Ac": {"effective_coordination_number": 5.74, "oxygen_bond_angstrom": 2.539, "share_of_its_oxygens_on_Si": 0.36, "share_of_its_oxygens_on_Hf": 0.6}, "Pb": {"effective_coordination_number": 3.42, "oxygen_bond_angstrom": 2.411, "share_of_its_oxygens_on_Si": 0.62, "share_of_its_oxygens_on_Hf": 0.38}}, "Si_O_Si_bridges": 44, "oxygens_on_one_Si": 8, "O_O_bonds": 0}, "structure_from_the_learned_potentials": {"cell_angstrom": [10.5, 10.5, 30.0], "elements": "O O O Si O Si O Si O O O Si Si O Si O Si O O Si O O O Si Si O O O Si Si O Si O Si O Si O Si O Si O O Si O Si O O O O Si O O O O O O O O O O Si O Si O Si O O O O O Si O O O O O Hf O Hf Hf Hf Hf O O O O Hf O O Hf O O Hf O O Hf O O Hf O O O Hf O O O O Hf O Hf Hf O O O Hf O Hf O Hf O Hf O O Hf O O O O O O O O O O Hf Hf O Hf O Hf O O Hf O O Ac O Ac O Ac O O Ac Pb Ac O O O Ac Pb O O O", "tags": "0001011001011100000101101101110001101010100110110100101011000011010100011111211122112121222222122211211121212212221112121112222121121121221221121111111111111111111", "positions_angstrom": [[5.747, 2.725, 7.776], [1.735, 3.892, 5.808], [0.318, 4.396, 7.954], [6.068, 3.313, 9.216], [6.294, 5.914, 7.636], [3.431, 3.814, 10.645], [9.908, 5.278, 14.676], [0.259, 4.372, 6.327], [9.318, 0.576, 5.546], [10.198, 7.022, 12.563], [5.131, 6.697, 5.541], [9.92, 7.191, 10.98], [0.893, 5.076, 9.322], [9.069, 10.127, 12.294], [8.843, 1.992, 6.206], [10.344, 5.91, 5.924], [7.461, 5.685, 8.738], [9.013, 8.357, 6.186], [1.593, 8.544, 7.91], [6.838, 7.793, 10.725], [6.5, 4.325, 5.585], [5.892, 8.842, 9.804], [0.236, 1.574, 12.684], [5.953, 2.95, 6.187], [1.801, 7.911, 9.363], [6.162, 7.78, 12.184], [3.918, 0.04, 8.773], [10.178, 5.713, 10.256], [0.41, 6.327, 13.909], [4.42, 8.982, 9.092], [9.634, 3.344, 5.716], [9.035, 6.769, 6.388], [1.346, 0.962, 8.578], [3.898, 1.62, 12.742], [3.499, 2.327, 11.304], [6.416, 5.857, 6.007], [0.592, 8.201, 10.409], [2.049, 9.017, 6.427], [6.332, 2.255, 10.398], [10.226, 0.905, 8.609], [6.787, 6.32, 10.054], [4.352, 7.884, 7.879], [3.193, 3.701, 6.536], [1.887, 6.332, 9.073], [4.675, 4.308, 13.231], [0.735, 9.336, 5.57], [3.198, 8.422, 10.085], [3.875, 4.859, 11.879], [9.304, 1.963, 7.775], [6.581, 2.322, 11.983], [8.743, 6.346, 7.961], [9.842, 10.011, 7.882], [3.027, 0.434, 13.258], [4.4, 3.028, 5.623], [8.487, 7.931, 10.73], [3.531, 5.275, 7.017], [4.668, 4.067, 9.625], [1.922, 4.063, 10.108], [7.236, 1.981, 5.871], [2.794, 10.474, 6.535], [9.833, 9.723, 6.282], [7.792, 6.409, 5.433], [9.479, 1.117, 11.795], [8.133, 2.041, 12.27], [3.943, 6.858, 6.643], [9.752, 1.107, 10.168], [7.516, 4.09, 9.055], [4.759, 5.57, 14.194], [2.828, 7.73, 5.83], [3.059, 2.506, 7.658], [2.815, 0.906, 7.888], [5.525, 1.256, 12.646], [7.139, 10.376, 19.509], [1.75, 5.496, 13.619], [2.109, 0.38, 20.1], [1.152, 0.18, 16.024], [0.464, 5.63, 24.137], [3.856, 2.74, 18.784], [9.058, 4.128, 19.16], [0.465, 1.589, 20.341], [2.215, 8.295, 23.032], [7.463, 5.631, 24.137], [5.706, 2.454, 20.776], [10.408, 0.5, 18.505], [7.464, 6.884, 22.554], [8.383, 9.789, 17.353], [9.213, 8.294, 23.035], [4.566, 0.272, 18.771], [7.462, 4.16, 22.749], [5.71, 3.044, 23.039], [0.462, 9.41, 22.749], [9.212, 4.483, 24.564], [7.465, 0.379, 24.143], [7.461, 1.633, 22.561], [9.16, 8.161, 20.939], [0.463, 0.378, 24.143], [5.718, 9.732, 24.565], [2.213, 4.481, 24.567], [2.332, 4.111, 18.912], [2.25, 2.821, 20.855], [7.466, 9.412, 22.746], [5.689, 7.665, 20.812], [7.533, 6.828, 20.409], [7.574, 2.647, 18.814], [5.708, 1.676, 24.516], [5.844, 4.311, 17.08], [2.212, 6.924, 24.505], [0.492, 7.1, 20.419], [5.713, 6.926, 24.507], [3.962, 5.631, 24.135], [5.7, 3.763, 18.931], [3.96, 4.158, 22.747], [9.211, 9.73, 24.567], [9.215, 1.674, 24.516], [9.052, 9.478, 19.265], [9.338, 0.357, 20.764], [6.33, 10.442, 17.521], [2.211, 1.671, 24.518], [9.749, 0.637, 16.51], [5.711, 4.485, 24.561], [3.833, 1.434, 20.318], [9.491, 5.732, 20.243], [2.235, 8.136, 20.916], [2.211, 3.041, 23.042], [0.463, 6.883, 22.552], [3.964, 6.884, 22.552], [2.216, 9.729, 24.562], [2.181, 4.438, 17.005], [9.216, 6.924, 24.509], [7.862, 7.714, 18.708], [0.221, 8.224, 18.74], [0.463, 1.631, 22.56], [1.894, 5.782, 19.917], [3.719, 7.728, 18.468], [9.211, 3.043, 23.041], [3.827, 6.961, 20.265], [3.96, 1.632, 22.56], [5.716, 8.295, 23.033], [7.083, 5.016, 19.736], [3.965, 0.378, 24.143], [3.968, 9.411, 22.749], [9.198, 2.863, 20.912], [7.616, 1.508, 20.515], [0.463, 4.158, 22.75], [6.165, 3.735, 12.762], [9.183, 7.227, 16.563], [7.256, 6.377, 15.686], [1.281, 3.545, 15.043], [3.846, 2.984, 13.764], [7.728, 3.832, 15.602], [0.441, 3.204, 19.0], [4.315, 5.164, 19.451], [5.164, 6.638, 16.572], [4.033, 7.254, 12.664], [0.834, 9.86, 13.673], [6.92, 1.331, 16.262], [9.037, 4.889, 17.372], [9.75, 2.472, 15.81], [2.36, 9.65, 18.042], [7.39, 9.889, 13.872], [9.312, 9.892, 14.981], [0.653, 7.614, 14.874], [5.565, 9.004, 16.47]]}, "structure_after_r2SCAN": {"cell_angstrom": [10.5, 10.5, 30.0], "elements": "O O O Si O Si O Si O O O Si Si O Si O Si O O Si O O O Si Si O O O Si Si O Si O Si O Si O Si O Si O O Si O Si O O O O Si O O O O O O O O O O Si O Si O Si O O O O O Si O O O O O Hf O Hf Hf Hf Hf O O O O Hf O O Hf O O Hf O O Hf O O Hf O O O Hf O O O O Hf O Hf Hf O O O Hf O Hf O Hf O Hf O O Hf O O O O O O O O O O Hf Hf O Hf O Hf O O Hf O O Ac O Ac O Ac O O Ac Pb Ac O O O Ac Pb O O O", "tags": "0001011001011100000101101101110001101010100110110100101011000011010100011111211122112121222222122211211121212212221112121112222121121121221221121111111111111111111", "positions_angstrom": [[5.747, 2.725, 7.776], [1.735, 3.892, 5.808], [0.318, 4.396, 7.954], [6.076, 3.312, 9.211], [6.294, 5.914, 7.636], [3.438, 3.758, 10.585], [10.052, 5.16, 14.458], [0.259, 4.372, 6.327], [9.318, 0.576, 5.546], [10.238, 7.043, 12.522], [5.131, 6.697, 5.541], [9.877, 7.19, 10.958], [0.886, 5.068, 9.333], [9.188, 10.16, 12.257], [8.843, 1.992, 6.206], [10.344, 5.91, 5.924], [7.461, 5.685, 8.738], [9.013, 8.357, 6.186], [1.593, 8.544, 7.91], [6.768, 7.748, 10.763], [6.5, 4.325, 5.585], [5.871, 8.824, 9.813], [0.29, 1.686, 12.651], [5.953, 2.95, 6.187], [1.78, 7.905, 9.361], [6.026, 7.659, 12.167], [3.918, 0.04, 8.773], [10.156, 5.706, 10.24], [0.57, 6.198, 13.72], [4.405, 8.976, 9.109], [9.634, 3.344, 5.716], [9.035, 6.769, 6.388], [1.346, 0.962, 8.578], [3.941, 1.491, 12.591], [3.524, 2.246, 11.176], [6.416, 5.857, 6.007], [0.536, 8.204, 10.355], [2.049, 9.017, 6.427], [6.359, 2.219, 10.344], [10.226, 0.905, 8.609], [6.771, 6.295, 10.042], [4.352, 7.884, 7.879], [3.193, 3.701, 6.536], [1.872, 6.327, 9.07], [4.685, 4.187, 13.16], [0.735, 9.336, 5.57], [3.166, 8.42, 10.077], [3.94, 4.761, 11.804], [9.304, 1.963, 7.775], [6.621, 2.249, 11.928], [8.743, 6.346, 7.961], [9.842, 10.011, 7.882], [3.074, 0.282, 13.053], [4.4, 3.028, 5.623], [8.428, 7.903, 10.771], [3.531, 5.275, 7.017], [4.66, 4.049, 9.555], [1.922, 4.04, 10.079], [7.236, 1.981, 5.871], [2.794, 10.474, 6.535], [9.833, 9.723, 6.282], [7.792, 6.409, 5.433], [9.537, 1.15, 11.789], [8.178, 2.062, 12.231], [3.943, 6.858, 6.643], [9.777, 1.148, 10.148], [7.516, 4.09, 9.055], [4.715, 5.435, 14.137], [2.828, 7.73, 5.83], [3.059, 2.506, 7.658], [2.815, 0.906, 7.888], [5.569, 1.152, 12.526], [7.242, 10.088, 19.325], [1.815, 5.344, 13.212], [2.246, 0.14, 19.82], [1.212, 0.104, 15.738], [0.596, 5.33, 23.863], [3.973, 2.521, 18.538], [9.181, 3.859, 18.844], [0.594, 1.338, 20.067], [2.347, 7.994, 22.759], [7.595, 5.331, 23.863], [5.836, 2.203, 20.514], [10.537, 0.25, 18.264], [7.596, 6.583, 22.28], [8.48, 9.561, 17.183], [9.345, 7.994, 22.762], [4.699, 0.08, 18.479], [7.593, 3.859, 22.476], [5.842, 2.743, 22.766], [0.594, 9.109, 22.476], [9.344, 4.183, 24.291], [7.596, 0.078, 23.869], [7.593, 1.332, 22.288], [9.294, 7.867, 20.68], [0.595, 0.077, 23.87], [5.85, 9.431, 24.291], [2.345, 4.181, 24.293], [2.446, 3.865, 18.568], [2.375, 2.553, 20.606], [7.598, 9.112, 22.472], [5.824, 7.366, 20.554], [7.669, 6.519, 20.137], [7.7, 2.333, 18.504], [5.84, 1.375, 24.242], [5.997, 3.974, 16.773], [2.343, 6.623, 24.231], [0.63, 6.811, 20.138], [5.845, 6.626, 24.233], [4.094, 5.33, 23.862], [5.832, 3.49, 18.624], [4.092, 3.857, 22.473], [9.343, 9.429, 24.294], [9.347, 1.373, 24.242], [9.172, 9.211, 19.054], [9.467, 0.097, 20.519], [6.448, 10.18, 17.31], [2.342, 1.371, 24.244], [9.815, 0.432, 16.298], [5.842, 4.185, 24.288], [3.954, 1.2, 20.054], [9.636, 5.444, 19.959], [2.35, 7.853, 20.66], [2.343, 2.74, 22.768], [0.595, 6.582, 22.278], [4.095, 6.583, 22.278], [2.348, 9.428, 24.289], [2.311, 4.188, 16.696], [9.347, 6.624, 24.235], [7.948, 7.454, 18.468], [0.342, 7.97, 18.484], [0.595, 1.33, 22.286], [2.064, 5.529, 19.618], [3.842, 7.587, 18.24], [9.343, 2.742, 22.767], [3.949, 6.712, 19.969], [4.092, 1.331, 22.286], [5.848, 7.994, 22.759], [7.226, 4.707, 19.467], [4.097, 0.078, 23.869], [4.1, 9.11, 22.475], [9.324, 2.596, 20.636], [7.738, 1.251, 20.243], [0.595, 3.857, 22.476], [6.189, 3.649, 12.715], [9.31, 7.07, 16.292], [7.362, 6.151, 15.467], [1.296, 3.232, 14.67], [3.874, 2.833, 13.639], [7.883, 3.758, 15.246], [0.579, 2.946, 18.724], [4.51, 5.012, 18.976], [5.271, 6.357, 16.486], [3.89, 7.098, 12.71], [0.84, 9.661, 13.428], [7.096, 0.884, 15.856], [9.17, 4.704, 17.126], [9.782, 2.261, 15.61], [2.426, 9.464, 17.732], [7.307, 9.799, 14.056], [9.395, 9.543, 14.873], [0.976, 7.428, 14.707], [5.749, 8.786, 16.191]]}, "run_times": ["melt and quench of 2 cells with the learned potential PET-MAD, 64 runs (163 atoms): 2,033 to 6,212 s each on 4 vCPUs (AMD EPYC, Intel Xeon).", "r²SCAN relaxation, 128 runs (163 atoms): 341 to 1,994 s each on 16 vCPUs (AMD EPYC, Intel Xeon).", "HSE06 single point, 4 runs (163 atoms): 802 to 1,280 s each on 16 vCPUs (AMD EPYC, Intel Xeon)."]}